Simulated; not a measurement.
{"formula": "ZnMoO4", "space_group": "P2_1/c", "property": "effective masses", "method": {"name": "r²SCAN without spin–orbit coupling or phonons, as the bare bands' conductivity masses, averaged over each edge's carriers at 300 K", "program": "The DFT code and BoltzTraP2 26.3.1", "known_error": "In our tests against HSE06 with spin–orbit coupling, r²SCAN's mean masses were 8% off for the electrons of 12 semiconductors and 13% off for the holes of nine, which were mostly too light."}, "notes": ["A carrier's mass is the harmonic mean over directions.", "The distance to the next band is the least at one k-point, among the states within 0.1 eV of the edge.", "Coordinates of k are in the reciprocal axes of the conventional cell.", "The remaining notes are on the crystal's structure and ground state.", "In a wide-gap oxide of Ti, V, Nb, Ta, Mo or W, the gap in r²SCAN is typically 0 to 15% below the measured edge of absorption, by our tests."], "caution": "The crystal's structure or ground state is in some doubt; see the notes after the results.", "structure": {"cell": {"a": 5.243, "b": 8.404, "c": 8.27, "beta": 113.31}, "sites": [["Zn", "4e", 0.0808, 0.0358, 0.3351], ["Mo", "4e", 0.3553, 0.6967, 0.5675], ["O", "4e", 0.124, 0.6359, 0.0135], ["O", "4e", 0.251, 0.5705, 0.3807], ["O", "4e", 0.3197, 0.5979, 0.7446], ["O", "4e", 0.305, 0.23, 0.3696]], "relaxed_in": "r²SCAN", "starting_structure": "a calculated one from the Alexandria database"}, "values": {"electron_mass_mₑ": 2.5, "electron_masses_by_direction_mₑ": {"along b": 1.3, "at 5° from c": 2.7, "at 5° from the normal to the bc plane": 12}, "electron_density_of_states_mass_mₑ": 4.2, "effective_density_of_conduction_states_at_300_K_per_cm3": 2.2e+20, "conduction_bottom_at": "near k = (0.15, 0, −0.05)", "distance_to_the_next_conduction_band_eV": 0.23, "hole_mass_mₑ": 2.6, "hole_masses_by_direction_mₑ": {"along b": 2.0, "at 9° from c": 2.0, "at 9° from the normal to the bc plane": 6.4}, "hole_density_of_states_mass_mₑ": 4.1, "effective_density_of_valence_states_at_300_K_per_cm3": 2.1e+20, "valence_top_at": "near k = (0.13, 0, 0.25)", "distance_to_the_next_valence_band_eV": 0.0}, "ground_state": {"method": "r²SCAN", "program": "dft", "energy_above_hull_meV_per_atom": 0, "magnetic_order": "none"}, "notes_on_the_results": {"notes": ["The remaining notes are on the crystal's structure and ground state.", "The crystal's relaxation moved far from the starting structure."]}, "run_times": {"this_property": ["r²SCAN single point with band energies, 5 runs (24 atoms, 36 k-points): from 8 s (bands at 55 k-points) to 51 s (bands at 320 k-points) on 16 vCPUs (AMD EPYC), summing to 2.6 min.", "r²SCAN single point with band energies (24 atoms, 36 k-points, bands at 2 k-points): 24 s on 4 vCPUs (AMD EPYC).", "BoltzTraP2, band interpolation and Boltzmann transport (24 atoms, 10 bands, 550 irreducible k-points): 8 s on 4 vCPUs (AMD EPYC).", "Together these used 45 vCPU-minutes."]}}